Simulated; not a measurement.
{"formula": "Co3Cr4(PO4)6", "space_group": "P-1", "property": "lattice thermal conductivity", "of": {"temperature_K": 300}, "method": {"name": "the phonons' Boltzmann equation with three-phonon, four-phonon and isotope scattering but none by spins, and wave-like tunnelling between branches, on forces from r²SCAN+U", "program": "The DFT code, phono3py 4.13 and FourPhonon 1.3, with our own scripts for the force constants", "known_error": "In our test of r²SCAN near 300 K on 44 crystals that are bonded in three dimensions, it lay typically 13% above single crystals' measured values and 50% above polycrystals', and one in ten was off by a factor of 2. None of those was a metal or a magnet, or held hydrogen."}, "notes": ["The crystal is taken as perfectly ordered, and any mixing of its elements on one kind of site, as in a solid solution, would usually lower the conductivity, and greatly if their masses differ widely.", "The conductivity is a mean over directions, for the perfect lattice as it is at 0 K, whether or not that survives to this temperature.", "The force constants were fitted to the forces in 70 randomly displaced supercells, with Born charges found by perturbation theory with PBEsol+U, on the crystal as relaxed in that, with a U of 3.32 eV on Co and 2.8 eV on Cr.", "The forces are those of the antiferromagnetic state that was calculated, at 0 K. Heat that the spins carry is left out, and so is their scattering of phonons. That scattering would lower the lattice's part, above all where the spins are disordered. In our test at 300 K, MnF₂, MnO and MnTe, and NiO and Fe₂O₃ with a U, came out at 0.7 to 1.4 times their measured conductivities, but Cr₂O₃ at 3.4 times.", "The strongest bonds set the cubic forces' share, which says little of a loosely held atom.", "The carriers' medians are weighted by the heat that each mode carries, and that of the free path needn't be the product of the other two. These medians follow whichever modes still carry the heat, so more scattering can raise them.", "Branches are counted from the lowest at each wavevector.", "The phonons' mesh has 175 wavevectors, and a listed mode's share of the heat is that of all its equivalent wavevectors together. The modes nearest Γ also stand for the longer waves that the mesh misses, so their shares, and those of the lowest frequencies, depend on the mesh.", "Tunnelling between branches is in the conductivity, and is left out of the shares of the heat and of the medians.", "An element's sites are numbered in the order in which the structure lists them.", "The heat capacity and the diffusivity too are the vibrations' alone.", "Wavevectors q are in the reciprocal axes of the conventional cell.", "The remaining notes are on the crystal's structure and ground state.", "In our tests on oxides, the gap in r²SCAN with a U missed measured ones by 0.5 eV on average, and was about as often too wide as too narrow.", "r²SCAN+U can choose the wrong magnetic order, or give one to a crystal that really has none."], "structure": {"cell": {"a": 6.296, "b": 7.875, "c": 9.274, "alpha": 105.27, "beta": 108.17, "gamma": 101.89}, "sites": [["Co", "1a", 0, 0, 0], ["Co", "2i", 0.2982, 0.814, 0.2956], ["Cr", "2i", 0.05, 0.7155, 0.5233], ["Cr", "2i", 0.3807, 0.4586, 0.1086], ["P", "2i", 0.0953, 0.5963, 0.8337], ["P", "2i", 0.22, 0.1462, 0.7655], ["P", "2i", 0.3905, 0.2352, 0.3665], ["O", "2i", 0.0083, 0.1847, 0.6544], ["O", "2i", 0.0714, 0.548, 0.6543], ["O", "2i", 0.1212, 0.7925, 0.9171], ["O", "2i", 0.1204, 0.5351, 0.16], ["O", "2i", 0.2076, 0.9467, 0.7028], ["O", "2i", 0.2205, 0.2003, 0.9399], ["O", "2i", 0.2474, 0.2875, 0.4652], ["O", "2i", 0.2657, 0.0374, 0.2373], ["O", "2i", 0.3159, 0.5428, 0.9185], ["O", "2i", 0.3709, 0.7595, 0.5087], ["O", "2i", 0.4459, 0.3699, 0.283], ["O", "2i", 0.4517, 0.2679, 0.7693]], "relaxed_in": "r²SCAN+U (U = 2.3 eV on Co and 1 eV on Cr)", "starting_structure": "a calculated one from the Materials Project"}, "values": {"conductivity_W_per_m_K": 6.0, "conductivity_by_axis_W_per_m_K": {"a": 6.7, "b": 5.8, "c": 5.8}, "principal_conductivities_W_per_m_K": [5.4, 5.9, 6.8], "isotopically_pure_conductivity_W_per_m_K": 6.0, "conductivity_in_100_nm_grains_W_per_m_K": 3.9, "conductivity_by_axis_within_one_100_nm_grain_W_per_m_K": {"a": 4.5, "b": 3.7, "c": 3.8}, "frequency_below_which_heat_is_carried_in_100_nm_grains_cm-1": {"50%": 81, "90%": 249}, "percent_of_heat_by_the_lowest_three_branches_in_100_nm_grains": 67, "lattice_thermal_diffusivity_mm2_per_s": 2.4, "isochoric_heat_capacity_MJ_per_m3_K": 2.48, "heat_carriers": {"median_free_path_nm": 57, "median_speed_km_per_s": 3.9, "median_lifetime_ps": 12, "percent_of_heat_capacity_that_carries_half_the_heat": 0.47}, "frequency_below_which_heat_is_carried_cm-1": {"50%": 72, "90%": 193}, "percent_of_heat_by_frequency_cm-1": {"0 to 50": 26, "50 to 100": 52, "100 to 150": 8, "150 to 200": 5, "200 to 250": 3, "250 to 300": 2, "over 300": 4}, "percent_of_heat_by_branch": {"1": 29, "2": 30, "3": 21, "4": 2, "5": 1, "6": 1, "7 to 111": 17}, "modes_that_carry_the_most_heat": [{"branch": 3, "at": "q = (1/7, 0, 0)", "equivalent_wavevectors": 2, "frequency_cm-1": 69, "speed_km_per_s": 7.9, "lifetime_ps": 14, "percent_of_heat": 3.2}, {"branch": 3, "at": "q = (1/7, 0, −1/5)", "equivalent_wavevectors": 2, "frequency_cm-1": 77, "speed_km_per_s": 8.0, "lifetime_ps": 14, "percent_of_heat": 3.2}, {"branch": 3, "at": "q = (0, 1/5, 0)", "equivalent_wavevectors": 2, "frequency_cm-1": 71, "speed_km_per_s": 7.1, "lifetime_ps": 15, "percent_of_heat": 3.0}, {"branch": 1, "at": "q = (0, 1/5, 0)", "equivalent_wavevectors": 2, "frequency_cm-1": 36, "speed_km_per_s": 3.9, "lifetime_ps": 44, "percent_of_heat": 2.8}, {"branch": 1, "at": "q = (0, 0, 1/5)", "equivalent_wavevectors": 2, "frequency_cm-1": 32, "speed_km_per_s": 3.9, "lifetime_ps": 48, "percent_of_heat": 2.5}, {"branch": 3, "at": "q = (1/7, −1/5, 0)", "equivalent_wavevectors": 2, "frequency_cm-1": 81, "speed_km_per_s": 7.3, "lifetime_ps": 12, "percent_of_heat": 2.5}, {"branch": 2, "at": "q = (0, 0, 1/5)", "equivalent_wavevectors": 2, "frequency_cm-1": 38, "speed_km_per_s": 4.6, "lifetime_ps": 34, "percent_of_heat": 2.5}, {"branch": 2, "at": "q = (1/7, 0, −1/5)", "equivalent_wavevectors": 2, "frequency_cm-1": 41, "speed_km_per_s": 4.7, "lifetime_ps": 29, "percent_of_heat": 2.5}], "heat_capacity_weighted_anharmonic_linewidth_percent_of_frequency": 1.3, "cubic_forces_at_classical_thermal_displacements_percent_of_harmonic": 13, "four_phonon_percent_of_heat_carrying_phonons_scattering": 8, "tunnelling_percent_of_conductivity": 8}, "ground_state": {"method": "r²SCAN+U", "program": "dft", "energy_above_hull_meV_per_atom": 0, "magnetic_order": "antiferromagnetic"}, "notes_on_the_results": {"notes": ["The direction of the lowest principal value lies 23° from the normal to a and b.", "The conductivity would be 9% higher without four-phonon scattering, and unchanged in the relaxation-time approximation.", "Our own correction for the longest sound waves, which phono3py's mesh samples poorly, gives 19% of the conductivity.", "The grains' walls are taken to scatter every phonon. The conductivity in grains includes 0.51 W/(m K) of tunnelling, which was calculated again with the walls' scattering added to the modes' widths. The values by axis within one grain include tunnelling.", "Tunnelling isn't calculated again for the mean values without four-phonon scattering and with one isotope of each element, but is held at 0.51 W/(m K).", "By the fitted force constants, the lowest optical mode at Γ is 116 cm⁻¹, with 53% of its kinetic energy on O (18% on O11) and 29% on Co (29% on Co2); and the lowest mode of the waves that double the cell, at q = (0, 0, 1/2), is 74 cm⁻¹, moving the atoms mostly along a, with 42% of its kinetic energy on O, 22% on Cr (20% on Cr1), 20% on P (10% on P3) and 17% on Co (17% on Co2). A mode can be low because its atoms are heavy, so these shares needn't show which atom is held most loosely.", "A separate calculation of its harmonic spectrum, by frozen waves, found no imaginary mode at its own wavevectors."]}, "run_times": {"this_property": ["Drawing of randomly displaced supercells: 24 s on 4 vCPUs (AMD EPYC).", "r²SCAN+U single point, 74 runs (spin-polarised): from 60 s (222 atoms, 1 k-point) to 9.4 min (296 atoms, 1 k-point) on 16 vCPUs (AMD EPYC), summing to 4.7 h.", "PBEsol+U single point, 3 runs (74 atoms, spin-polarised): from 20 s (12 k-points) to 1.8 min (60 k-points) on 16 vCPUs (AMD EPYC), summing to 2.6 min.", "PBEsol+U search for the lowest filling of the orbitals (74 atoms, 4 k-points, spin-polarised, light settings): 3.0 min on 16 vCPUs (AMD EPYC).", "PBEsol+U relaxation (74 atoms, 12 k-points, spin-polarised, 6 steps): 34 s on 16 vCPUs (AMD EPYC).", "PBEsol+U single point with band energies, 2 runs (74 atoms, 60 k-points, spin-polarised): 2.0 min (bands at 24 k-points) and 3.4 min (bands at 90 k-points) on 16 vCPUs (AMD EPYC).", "PBEsol+U DFPT permittivity and Born charges with their ground state (74 atoms, 24 k-points, further k-points of its own for the field's response, spin-polarised): 27 min on 16 vCPUs (AMD EPYC).", "phono3py and FourPhonon, phonon Boltzmann transport with three-phonon scattering and randomly sampled four-phonon processes, after a fit of force constants to given forces (37 atoms, 175 three-phonon q-points): 49 min on 32 vCPUs (AMD EPYC).", "Together these used 112 vCPU-hours."]}}